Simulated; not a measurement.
{"formula": "LaMnGa6", "space_group": "P4/mmm", "property": "orbital make-up of the electronic states", "method": {"name": "r²SCAN, with Löwdin's projections of the states", "program": "our DFT code", "known_error": "In our tests on 61 crystals, our DFT code and VASP agreed within 0.05 eV on a centre and 1 point on a share nine times in ten, but another choice of orbitals often changes a share by 10 to 60% of itself, and typically moves a centre by 0.1 eV, or by 0.3 for an early metal's d and 0.7 for a metal's p."}, "notes": ["Our DFT code projects the states on free atoms' orbitals, made orthogonal by Löwdin's method, and our own script averages over energy, so counts and shares are approximate.", "A shell's centre is the mean energy of the middle 80% of its filled states, over all its element's atoms, and its marks are the means around their 10% and 90% points. Its count includes its share of the bonds, so a formally empty shell has one too.", "Energies are from the Fermi level, and states are counted down to −12 eV, or −17 for La 5d, Ga 4s and Ga 4p. A shell may have gaps between its marks, so its centre is a mean and needn't be a level. Weight in a distant band can pull a mark far out, and the centre too.", "Densities of states are of both spins, and are converged to about 5%, except beside narrow peaks and in dips. Those at the Fermi level are averaged over about 0.1 eV, so beside a steep edge they take in its tail.", "The rest of the states lies in shells that aren't named, such as most elements' outer s, or in no orbital, as between the atoms. Most metals' empty p shells aren't projected on, so their neighbours' counts and shares take in part of that weight.", "The d shell of La is wide enough to take in part of the neighbours' states, so its weight in the filled states and at the Fermi level can be too high.", "The f shell of La is empty in the free atom, so its count is mixed in from other states, and its weight in the filled states and at the Fermi level depends much on the projection.", "The remaining notes are on the crystal's structure and ground state.", "r²SCAN can give a metal moments that are too large, or that the real one lacks, and can choose the wrong order."], "values": {"filled_shells": {"La 5d": {"electrons_per_atom": 2.1, "centre_eV": -2.71, "lower_mark_eV": -7.6, "upper_mark_eV": -0.5}, "La 4f": {"electrons_per_atom": 0.2, "centre_eV": -1.45, "lower_mark_eV": -4.9, "upper_mark_eV": -0.1}, "Mn 3d": {"electrons_per_atom": 5.7, "centre_eV": -2.66, "lower_mark_eV": -4.2, "upper_mark_eV": -0.8}, "Ga 4s": {"electrons_per_atom": 1.1, "centre_eV": -6.7, "lower_mark_eV": -9.9, "upper_mark_eV": -2.4}, "Ga 4p": {"electrons_per_atom": 2.1, "centre_eV": -3.58, "lower_mark_eV": -8.3, "upper_mark_eV": -0.9}}, "states_at_the_fermi_level_per_eV_per_atom": 0.31, "mean_states_per_eV_per_atom_in_ranges_from_the_fermi_level": {"−1.5 to 0 eV": 0.39, "−0.3 to 0 eV": 0.33, "0 to 0.3 eV": 0.32, "0 to 1.5 eV": 0.5}, "shares_at_the_fermi_level_percent": {"Ga 4p": 48, "Mn 3d": 19, "Ga 4s": 12, "La 5d": 11, "La 4f": 6, "the rest": 4}, "states_at_the_fermi_level_per_eV_per_atom_of_its_element": {"La 5d": 0.27, "La 4f": 0.15, "Mn 3d": 0.47, "Ga 4s": 0.049, "Ga 4p": 0.2}}, "structure": {"cell": {"a": 4.281, "c": 8.277}, "sites": [["La", "1a", 0, 0, 0], ["Mn", "1b", 0, 0, 0.5], ["Ga", "2h", 0.5, 0.5, 0.1474], ["Ga", "4i", 0, 0.5, 0.3267]], "relaxed_in": "r²SCAN", "starting_structure": "a calculated one from the Alexandria database"}, "ground_state": {"method": "r²SCAN", "program": "our DFT code", "energy_above_hull_meV_per_atom": 31, "magnetic_order": "ferromagnetic"}, "notes_on_the_results": {"notes": ["Within 1.5 eV of the Fermi level the density of states, per eV and atom and averaged over about 0.1 eV, is highest (0.77) at the upper end of that range. Within 1.5 eV of the Fermi level it is lowest (0.31) at −0.05 eV."]}, "run_times": {"this_property": ["Our DFT code, r²SCAN single point with density of states, 2 runs (8 atoms, 1,800-point k-mesh for the density of states, spin-polarised): 23 s (320 k-points) and 42 s (1,183 k-points) on 16 vCPUs (AMD EPYC)."]}}